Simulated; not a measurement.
{"material": "amorphous Zr₀.₉Mg₀.₁O₁.₉ on monolayer MoS₂", "family": "amorphous insulators on monolayer channels", "design": {"channel": "MoS2", "host": "Zr", "guest": "Mg", "share": 0.1, "nitrogen": 0}, "what": "band alignment of amorphous Zr₀.₉Mg₀.₁O₁.₉ and monolayer MoS₂, as the mean of 16 stacks", "method": "A stack is periodic, with one perfect trigonal prismatic sheet of 12 formula units between the two faces of a film of the insulator. The film was melted and quenched alone by the learned potential PET-MAD, with every mass set to 25 u, and four hydrogens on each face, which extra anions balance (two H₂O in an oxide). Restraints kept it within 21 Å, the anions apart, and each hydrogen on an anion near its face. That potential, with D3's dispersion, laid the sheet on the film and set the stack's height. Then r²SCAN+rVV10 relaxed its atoms for up to about eight steps at Γ, and r²SCAN at one other k-point lined up the sheet and the film's middle by the potentials at their atoms. The insulator's edges are medians over 6 cells of the glass alone, which PET-MAD quenched and r²SCAN relaxed. They are from PBE0 with 1/ε∞ of exact exchange, in one snapshot of PET-MAD's zero-point and 300 K vibrations. The sheet is cut from the 2H crystal, as r²SCAN+rVV10 relaxes that. Its edges are the free sheet's in HSE06, each moved as spin–orbit coupling moves r²SCAN's. The code is our DFT code, but for the crystal, the spin–orbit shifts and the glass's ε∞, which are VASP's. The optical permittivity is from r²SCAN in VASP.", "check_against_measurements": {"summary": "This method failed its check, against 20 barriers for holes by photoemission on MoS₂ and WS₂ of one or more layers. A change of insulator was 1.31 eV off (root mean square), where 0.5 was allowed and predicting no change gives 1.28. The values were 1.0 eV off, and the worst, one each of TiO₂ and ZnO, 2.5 eV. Three changes of channel on silica were 0.95 eV off, against 0.57. Six conduction edges by internal photoemission were from 0.4 eV too low to 1.4 eV too high. These figures are from before hydrogen was tethered to the anions in the melt. The channel's gap, which the barrier for electrons subtracts, is unchecked, as are the density, the permittivity and the bonds.", "properties": {}}, "caveats": ["The barriers rest on the dipoles of the film's faces, which the potential and the assumed amount of hydrogen set, and the standard errors leave that out. The potential feels no long-range field, and nothing keeps a film unpolarised. So a stack's barriers are for the film's middle, between faces whose own can differ by 2 eV. An insulator that is grown on a sheet may meet it quite differently, and its screening of the sheet's gap isn't included.", "A stack has a gap if r²SCAN gives it over 0.3 eV at its one k-point. The others are averaged in, and the mean is unsound if they are the majority.", "By our own rule, a cell is partly crystallised if its cations' strongest Bragg peak is over half a perfect crystal's. Glassy ones have 0.15 to 0.4 of it, and some lie between.", "The hybrid's gaps of these glasses can miss those of real films by about 2 eV either way. Silica's is 9.9 eV against a measured 8.9 (Afanas'ev and Stesmans, 2000).", "The quick quench leaves defects in some films, such as molecules of water, or silicon with under four anions."], "against_photoemission": "This very pair wasn't compared. In the check's ZrO₂ on monolayer MoS₂, the barrier for holes is 1.51 eV below one group's measured value. In the check's ZrO₂ on multilayer MoS₂, the barrier for holes is 0.23 eV above one group's measured value. Those two groups' measurements conflict by about 1.7 eV, once the calculated change with thickness is allowed for. This design may miss by another amount.", "percent_of_stacks_with_a_gap": 100.0, "channel_gap_ev": 2.088, "values": {"electron_barrier_ev": 2.022, "hole_barrier_ev": 1.409, "insulator_gap_ev": 5.519, "density_g_cm3": 5.199, "optical_permittivity": 4.479}, "standard_errors_of_sampling": {"electron_barrier_ev": 0.065, "hole_barrier_ev": 0.066, "insulator_gap_ev": 0.037, "density_g_cm3": 0.022, "optical_permittivity": 0.033}, "standard_deviation_between_stacks_ev": 0.239, "with_the_glass_edges_from": {"r2scan": {"electron_barrier_ev": 1.551, "hole_barrier_ev": 0.606}, "hse06": {"electron_barrier_ev": 1.918, "hole_barrier_ev": 1.327}, "dielectric_dependent_pbe0_at_rest": {"electron_barrier_ev": 2.188, "hole_barrier_ev": 1.555}}, "partly_crystallised_but_counted_with_the_rest": {"stacks": "0 of 16", "cells_of_the_glass": "1 of 6"}, "estimate_for_four_sheets": {"how": "No such stack was calculated. Four free sheets' edges are placed by the potentials at their outermost sheet's atoms, in the monolayer's line-up. They are from a 6×6 k-mesh, which can widen the gap by about 0.1 eV.", "electron_barrier_ev": 2.03, "hole_barrier_ev": 1.949, "channel_gap_ev": 1.541}, "definitions": "The barrier for holes is the channel's valence edge less the insulator's, and that for electrons is the insulator's conduction edge less the channel's. By our own rule, the glass's valence edge passes over one filled level for every 20 anions, which in oxides usually puts it 0.2 to 0.7 eV under the highest, and with nitrogen can put it further. Its conduction edge passes over up to as many empty levels that are spread over fewer than ten atoms.", "run_times": ["r²SCAN and HSE06 on the channel in our DFT code, 2 runs (3 to 12 atoms): 8 to 30 s each on 16 vCPUs (AMD EPYC, Intel Xeon).", "melt, quench and vibrations of the glass with PET-MAD, 6 runs (104 atoms): 2,527 to 2,628 s each on 4 vCPUs (AMD EPYC).", "r²SCAN relaxation of the glass in our DFT code, 6 runs (104 atoms): 164 to 568 s each on 16 vCPUs (AMD EPYC).", "levels of the glass in our DFT code, once with HSE06 and twice with dielectric-dependent PBE0, 6 runs (104 atoms): 197 to 679 s each on 16 vCPUs (AMD EPYC, Intel Xeon).", "melt and quench of the film with PET-MAD, 16 runs (125 atoms): 1,475 to 3,517 s each on 4 vCPUs (AMD EPYC).", "relaxation of the sheet on the film with PET-MAD and D3, 16 runs (161 atoms): 392 to 826 s each on 4 vCPUs (AMD EPYC).", "r²SCAN+rVV10 relaxation of the stack in our DFT code, 16 runs (161 atoms): 52 to 155 s each on 16 vCPUs (AMD EPYC, Intel Xeon)."]}